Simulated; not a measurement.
{"formula": "Cu2ZnGeSe4", "space_group": "I-42m", "property": "core-level shift in X-ray photoemission", "of": {"line": "Zn 2p", "reference": "zinc, in space group 194"}, "method": {"name": "r²SCAN without spin–orbit coupling, with a core electron taken out of one atom in a supercell of 64 atoms, and the valence electrons relaxed (ΔSCF). Our own script subtracts the reference crystal's result", "program": "VASP 6.6.1", "known_error": "In our tests on 31 lines of mostly covalent crystals with a gap and no oxygen or halogen, it missed the measured shifts by 0.3 eV on average, usually too high, and by about 0.9 in diamond, AlN and ZnS, while in ionic oxides most shifts were about 1 eV too high."}, "notes": ["Counted from the valence band's top, as the known error's measurements of such crystals are too, a shift tells as much of that top as of the atom's charge. Counted from the Fermi level, as most spectra are, the line would lie higher by up to that top's real distance from the conduction band. The top is r²SCAN's, whose error differs between kinds of state, so a small shift between two crystals with unlike tops may be the functional's.", "A positive shift is a higher binding energy than the reference's. The initial-state part is from the level's depth in the ground state, and the screening part is positive where the hole is screened less well than in the reference. Satellites, vibrations and surfaces are left out.", "The level's depth is from the crystal's own cell, and the screening part from two runs of the supercell with the same settings, with the hole and without. There the hole's atom is a species of its own, and the others may have softer PAW files.", "The reference was calculated at its measured structure.", "The remaining notes are on the crystal's structure and ground state.", "Another structure of this formula, one from our own calculations in space group I-4, lies 5 meV per atom below the crystal.", "r²SCAN puts Cu's and Ag's filled d levels too high, so such a compound's gap is typically 0.6 to 1.1 eV too narrow, and can close."], "caution": "Some of these results are doubtful; see the notes after them.", "structure": {"cell": {"a": 5.58, "c": 11.187}, "sites": [["Cu", "4d", 0, 0.5, 0.25], ["Zn", "2a", 0, 0, 0], ["Ge", "2b", 0, 0, 0.5], ["Se", "8i", 0.2451, 0.2451, 0.3709]], "relaxed_in": "r²SCAN", "starting_structure": "a calculated one from the Materials Project"}, "values": {"binding_energy_from_the_valence_band_top_eV": 1021.96, "binding_energy_shift_eV": 0.16, "initial_state_part_eV": -0.58, "screening_part_eV": 0.74, "counted_from": "the valence band's top", "reference_counted_from": "the Fermi level"}, "ground_state": {"method": "r²SCAN", "program": "our DFT code", "energy_above_hull_meV_per_atom": 8, "magnetic_order": "none"}, "notes_on_the_results": {"notes": ["The permittivity couldn't be calculated, so the supercell is left charged, with no correction for that. The energies may be too low by 0.1 to 0.3 eV."]}, "run_times": {"this_property": ["VASP, r²SCAN ground state with its core levels, 2 runs: 24 s (2 atoms, 8,750 k-points) and 76 s (8 atoms, 600 k-points) on 16 vCPUs (AMD EPYC).", "VASP, r²SCAN ΔSCF core-level binding energy from a ground state and a core-hole run, 2 runs: 4.3 min (36 atoms, 4×4×4 k-mesh) and 7.5 min (64 atoms, 9 k-points) on 16 vCPUs (AMD EPYC).", "Together these used 3.6 vCPU-hours.", "Its runs, timed or not, include those on its reference."]}}